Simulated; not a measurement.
{"formula": "LaY6Al2", "space_group": "C2/m", "property": "magnetic ground state among collinear orders", "method": {"name": "r²SCAN", "program": "dft", "known_error": "On metals with no moment on V to Ni or in an f shell in our tests, it told rightly whether a magnet has a net moment or is an antiferromagnet in 4 of 7, gave moments to 7 of 18 that have no magnetic order, and made weak magnets' moments several times too large. Its competing phases and elements may have used any of our builds. Put on one zero, their energies agreed within 0.13 meV per atom in nine of ten, but about one magnetic run in fifty ended in another state."}, "notes": ["The moments are spins alone, and a site's is that within a sphere whose radius is about 0.4 of its atom's shortest bond.", "A label such as Y1 counts that element's sites, in the structure's order."], "caution": "Some of these results are doubtful; see the notes after them.", "values": {"magnetic_order": "antiferromagnetic", "kind_of_order_is_decided_in_this_method": true, "net_moment_μB_per_formula_unit": 0.0, "site_moments_μB": {"Y1": [0.18, -0.18], "Y2": [0.11, -0.11], "Y3": [0.15, -0.15]}, "list_of_orders": [{"order": "the ground state's order (spins opposed in all of the Y2–Y3 pairs at 3.42 Å, none of the Y2–Y2 pairs at 3.50 Å and all of the Y3–Y3 pairs at 3.53 Å)", "energy_meV_per_magnetic_atom": -17.5}, {"order": "spins opposed in none of the Y2–Y3 pairs at 3.42 Å, all of the Y2–Y2 pairs at 3.50 Å and all of the Y3–Y3 pairs at 3.53 Å", "energy_meV_per_magnetic_atom": -12.9}, {"order": "spins opposed in none of the Y2–Y3 pairs at 3.42 Å, all of the Y2–Y2 pairs at 3.50 Å and none of the Y3–Y3 pairs at 3.53 Å", "energy_meV_per_magnetic_atom": -3.0}, {"order": "parallel spins", "energy_meV_per_magnetic_atom": 0}]}, "structure": {"cell": {"a": 12.739, "b": 3.701, "c": 12.088, "beta": 108.57}, "sites": [["La", "2a", 0, 0, 0], ["Y", "4i", 0.0225, 0, 0.332], ["Y", "4i", 0.3068, 0, 0.1283], ["Y", "4i", 0.3124, 0, 0.4132], ["Al", "4i", 0.3458, 0, 0.7809]], "relaxed_in": "r²SCAN", "starting_structure": "a calculated one from the Alexandria database"}, "ground_state": {"method": "r²SCAN", "program": "dft", "energy_above_hull_meV_per_atom": 46}, "notes_on_the_results": {"notes": ["By their coarse meshes of k-points, the list's energies can be several meV off.", "Spins are opposed in all of the Y2–Y3 pairs at 3.42 Å and in none of the Y2–Y2 pairs at 3.50 Å. DFT often gives a metal weak moments that the real one lacks, so this one's may not be real.", "This is the lowest state found from 37 collinear starts. The list's distances and energies, per Y, are from rougher runs with fewer k-points, on one structure close to the final one. With the two compared states relaxed and with the full k-points, this state lies 14.0 meV per Y below parallel spins."]}}